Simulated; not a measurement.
{"formula": "RbK6O2", "space_group": "P-1", "property": "relaxed structure and formation energy", "method": {"name": "r²SCAN+rVV10", "program": "dft"}, "notes": ["A label such as K1 counts that element's sites, in the structure's order.", "The formation energy is relative to bcc Rb, bcc K and O₂ molecules."], "caution": "Some of these results are doubtful; see the notes after them.", "values": {"formation_energy_eV_per_atom": -0.764, "energy_above_hull_meV_per_atom": 46, "cohesive_energy_eV_per_atom": 2.1, "band_gap_eV": 0.0, "states_at_fermi_level_per_eV_per_atom": 0.23, "unenhanced_sommerfeld_coefficient_mJ_per_K2_per_mol_of_atoms": 0.54, "density_g_per_cm3": 1.23, "volume_Å3_per_atom": 52.69, "magnetic_order": "antiferromagnetic", "kind_of_order_is_decided_in_this_method": null, "net_moment_μB_per_formula_unit": 0.0, "dimensions_of_bonding": 3, "is_polar": false, "nearest_neighbours_Å": {"K–O": 2.55, "Rb–K": 4.76}, "neighbours": {"Rb": "10 K at 4.76 to 5.23 Å", "K1, K3 and K6": "2 O at 2.58 to 2.60 Å (85° apart), 6 K (2 at 3.27 to 3.29 and 4 at 3.90 to 4.02 Å) and 1 Rb at 4.94 to 5.05 Å", "K2": "2 O at 2.55 Å (86° apart), 7 K (2 at 3.27 and 5 at 3.93 to 4.33 Å) and 2 Rb at 4.76 and 4.79 Å", "K4": "2 O at 2.59 Å (85° apart)", "K5": "2 O at 2.56 Å (86° apart), 7 K (2 at 3.27 to 3.33, 4 at 3.90 to 4.02 and 1 at 4.75 Å) and 2 Rb at 4.82 Å", "O1 and O2": "6 K at 2.55 to 2.60 Å [OK₆ octahedron, angles 79 to 103°]"}, "lowest_mixture_of_other_formulas": [{"formula": "K2O", "space_group": "Fm-3m", "share_of_atoms": 0.667, "formation_energy_eV_per_atom": -1.214, "structure_is_from": "the Materials Project"}, {"formula": "K", "share_of_atoms": 0.222}, {"formula": "Rb", "share_of_atoms": 0.111}], "energy_above_that_mixture_meV_per_atom": 46}, "structure": {"cell": {"a": 6.979, "b": 11.875, "c": 12.23, "alpha": 84.47, "beta": 77.8, "gamma": 73.37}, "sites": [["Rb", "2i", 0.2194, 0.2288, 0.264], ["K", "2i", 0.0182, 0.684, 0.0956], ["K", "2i", 0.0599, 0.3689, 0.6335], ["K", "2i", 0.1519, 0.0969, 0.7329], ["K", "2i", 0.3543, 0.7923, 0.3944], ["K", "2i", 0.4301, 0.8399, 0.118], ["K", "2i", 0.4754, 0.4287, 0.7754], ["O", "2i", 0.1856, 0.7372, 0.2454], ["O", "2i", 0.3149, 0.2614, 0.7559]], "relaxed_in": "r²SCAN+rVV10", "before_relaxation": {"source": "a calculated one from the Alexandria database", "space_group": "Ibam", "cell": {"a": 7.073, "b": 16.161, "c": 16.9}, "sites": [["Rb", "4a", 0, 0, 0.25], ["K", "8j", 0.0626, 0.1331, 0], ["K", "16k", 0.0593, 0.3112, 0.0994], ["O", "8j", 0.1897, 0.7506, 0]]}}, "notes_on_the_results": {"notes": ["A learned potential took the first steps in at least one of the crystal's relaxations, and DFT finished the one that gave this structure. No distortion of lower symmetry was looked for, except any that an order of spins or orbitals brings, so the crystal may be unstable against one.", "The hull is built from a list of measured and predicted phases of these elements, in the same method. Most of those were relaxed by a learned potential and then loosely by DFT, which in a few left the potential's cell as it was. Unlike the crystal, the competing phases and elements weren't searched for opposed orders of spins that no one atom holds, which could lower some of them.", "The states at the Fermi level are averaged over about 0.1 eV. Its bands overlap so little that this average may be what gives it most of them, so they and the Sommerfeld coefficient are only rough.", "The crystal's relaxation began in space group Ibam with 18 atoms in the primitive cell, and didn't keep that symmetry.", "Another structure of this formula, one from Alexandria in space group Ibam, lies 5 meV per atom above the crystal, which counts as a tie, and has nearly the same volume.", "Each spin is spread over several atoms or lies between them. The spin density's absolute value adds up to 1.16 μB per formula unit, and the moments within atomic spheres, without their signs, to 0.02. The state that counts as parallel spins has a net moment of 0.59 μB per formula unit, though part of that state's own spin density is opposed, so that its absolute value adds up to 0.82. DFT often gives a metal weak moments that the real one lacks, so this one's may not be real.", "It has no gap, as the valence and conduction bands overlap, by at least 0.16 eV."], "on_the_method": {"known_error": "On compounds with a large volume per atom in our tests, it missed measured formation enthalpies by 0.06 eV per atom and volumes by 1.7% on average. Its competing phases and elements may have used any of our builds. Put on one zero, their energies agreed within 0.13 meV per atom in nine of ten, but about one magnetic run in fifty ended in another state."}}, "run_times": {"relaxation_and_ground_state": ["The learned potential PET-MAD, first guess at the structure, which DFT may not use (18 atoms): 16 s on 4 vCPUs (AMD EPYC).", "r²SCAN+rVV10 single point (18 atoms, 12 k-points, spin-polarised): 32 s on 4 vCPUs (AMD EPYC).", "r²SCAN+rVV10 single point, 11 runs: from 17 s to 3.0 min (both of those: 18 atoms, 45 k-points, spin-polarised, light settings) on 16 vCPUs, summing to 9.8 min.", "r²SCAN+rVV10 relaxation, 7 runs (18 atoms): from 31 s (135 k-points, 2 steps) to 95 s (48 k-points, spin-polarised, 7 steps) on 16 vCPUs, summing to 5.9 min.", "r²SCAN+rVV10 single point, 18 runs (spin-polarised): from 14 s (18 atoms, 24 k-points, light settings) to 13 min (36 atoms, 72 k-points) on 16 vCPUs (Intel Xeon), summing to 54 min.", "r²SCAN+rVV10 relaxation, 3 runs (36 atoms, spin-polarised): from 23 min (30 k-points, 10 steps) to 27 min (80 k-points, 14 steps) on 16 vCPUs (Intel Xeon), summing to 76 min.", "r²SCAN+rVV10 single point with band energies, 3 runs (36 atoms, 80 k-points, spin-polarised): from 5.6 min (bands at 30 k-points) to 8.6 min (bands at 68 k-points) on 16 vCPUs (Intel Xeon), summing to 22 min.", "Together these used 45 vCPU-hours."]}}